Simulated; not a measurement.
{"formula": "ZnAlPS", "space_group": "R3m", "property": "a calculation that gave no result", "of": {"calculation": "a switching path"}, "method": {"name": "a switching path, for the crystal as relaxed in r²SCAN", "program": "The DFT code for the ground state"}, "notes": ["The remaining notes are on the crystal's structure and ground state.", "The gap in r²SCAN is typically 20 to 30% too narrow, by our tests."], "structure": {"cell": {"a": 3.847, "c": 18.768}, "sites": [["Zn", "3a", 0, 0, 0], ["Al", "3a", 0, 0, 0.4977], ["P", "3a", 0, 0, 0.1243], ["S", "3a", 0, 0, 0.6207]], "relaxed_in": "r²SCAN", "starting_structure": "a calculated one, made by putting other elements into a structure from the Materials Project or the Crystallography Open Database and relaxing it with the learned potential PET-OMat"}, "ground_state": {"method": "r²SCAN", "program": "dft", "energy_above_hull_meV_per_atom": 0, "magnetic_order": "none"}, "notes_on_the_results": {"notes": ["The polarisation would be the change from a reference, a non-polar structure halfway to the reversed crystal, and each one that DFT was given couldn't be relaxed, or changed too far as it relaxed. The search found only far references, which take a large shear, or a shift of over 1.2 Å for some atom or 0.56 Å as a root mean square. A real crystal may well not switch by so long a route."]}, "run_times": {"this_calculation": ["r²SCAN relaxation, 2 runs (4 atoms): 9 s (576 k-points, 6 steps) and 15 s (108 k-points, 15 steps) on 4 vCPUs (AMD EPYC).", "r²SCAN relaxation (4 atoms, 3,240 k-points, 5 steps): 14 s on 16 vCPUs (AMD EPYC).", "Together these used 5.3 vCPU-minutes."]}}